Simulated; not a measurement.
{"defect": "a dangling bond on O, backed by one Si", "passivant": "F", "place": "5.4 Å into the amorphous SiO₂ from interface 1, strained Si₀.₇₅Ge₀.₂₅(001) under SiO₂", "stack": "SiO₂ on strained Si₀.₇₅Ge₀.₂₅(001)", "series": ["one dangling bond's passivants (at H115, a dangling bond on O, backed by one Si) in a stack of SiO₂ on strained Si₀.₇₅Ge₀.₂₅(001), by the passivant", "F on the dangling bonds in a stack of SiO₂ on strained Si₀.₇₅Ge₀.₂₅(001)", "F, at the dangling bond that H115 leaves in a stack of SiO₂ on Si(001) (model 3), and in stacks of the same bonding, by the channel's share of Ge"], "model": "The clean cell has 208 atoms and is 10.9 × 10.9 Å in the plane. It repeats 18 Å of Si₀.₇₅Ge₀.₂₅ and 12 Å of amorphous SiO₂, with no vacuum. In the plane the Si₀.₇₅Ge₀.₂₅ has r²SCAN's lattice constant of Si (a = 5.444 Å). The alloy is ordered, but its atoms that bond to the film's anions are all Si, and so are those that bear H. Its band edges are those of a 16-atom cell of another order, which in r²SCAN lay within 0.06 eV (about 10% of the gap) of the mean of six random 64-atom ones. The film is one small, fully bonded network of about 2.2 g/cm³, which stands in for the glass. The channel's atoms with one, two and three bonds to O number 2, 5 and 2 at interface 1, and 2, 5 and 0 at interface 2. The cell has the bonds of a model of SiO₂ on Si(001). That is one of 48 networks that were annealed by switching bonds under a model of springs, with six H atoms on chosen sorts of site. The learned potential PET-MAD relaxed the lowest, and r²SCAN chose among eight for a low energy, a clean gap, a small field in the channel and a usual density. The cell was aged until 47 anneals and pushes with PET-MAD proposed nothing that r²SCAN put 0.01 eV lower. r²SCAN then relaxed its atoms and its period. A real interface has many local structures, and this is only one. The disorder of so small a cell leaves a built-in field of about 0.5 V/nm in the film, in HSE06, which shifts its levels with depth. The alloy's order has two planes of pure Si and two of half Ge in turn, which a trend with depth will follow. The three planes beside interface 2 have no Ge.", "method": "Plane-wave PAW DFT in our DFT code, with waves that fade out about a cutoff of 510 eV and end at 561, the one k-point (¼, ¼, ¼) and 0.01 eV of Gaussian smearing. The meta-GGA r²SCAN and the screened hybrid HSE06 each relaxed all the atoms, at a fixed lattice. The learned potential PET-MAD, which knows no charge, relaxed 11 starts of the bare defect and 38 with the passivant, and proposed their forms. Rough neutral single points, and then the relaxed states' orbitals, suggested which charges could be stable with the Fermi level between about -1.6 and 2.5 eV on HSE06's scale below. No charge past ±4 was tried, nor past ±2 in a cell that differs from the clean one only by an O atom or an added H. r²SCAN relaxed the likeliest forms, and any that were built by rule, with the charge +1, 0 or −1 when bare and 0, −1 or −2 with the passivant. In each charge that the passivated one held, it also relaxed any new form among the lowest two that another learned potential found from those forms and 32 or more distortions. For the passivated defect that search had two rounds, whose starts and forms are counted together, repeats included. The second had more and other distortions, and handed up to twice as many forms to r²SCAN. HSE06 relaxed the lowest of them, and further starts. Each charge's lowest state was then solved again with a free spin and a search for lower electronic states. A charge counts only if it stays at the defect, and its periodic images are removed by this study's own solution of Komsa and Pasquarello's model for layered dielectrics. The single points are only of the charges that HSE06 holds. So small a cell can't show a shallow level. A layer's band edges are calculated apart, in the same functional on a k-mesh, and lined up by the potential at its inner atoms. They are the bulk material's, and lack a thin layer's confinement, though a monolayer's are those of the lone sheet. A crystal's have r²SCAN's shift from spin–orbit coupling, which nothing else has, and a glass's lie in the tails of its bands. No energy has vibrations or temperature.", "known_errors": "Against 10 measured activation energies of H₂'s reaction with dangling bonds and of the H's loss, with zero-point terms, HSE06 was 0.35 eV off on average (16% of their size). That missed our marks, but beat predicting no change between like cases. The others' mean misses were: HISS 0.36 eV (17%), r²SCAN 0.39 eV (18%). At the Si and Ge of a channel, its barriers counted from H₂ in the gas were on average 0.33 eV too low (21%), and its energies to free an H atom 0.48 eV too high (18%). Some of the measured barriers count from H₂ dissolved in the oxide, which could move that first error by 0.1 eV (6%) either way. Those are all in Si, SiGe, SiC or SiO₂, and no other material's, passivant's or step's energy was checked. r²SCAN's anharmonic X–H stretches were on average 2.6% from 12 measured ones, some of them on free surfaces. That failed our check, as it did no better between like cases than predicting no change. Against 10 measured levels of dangling bonds at Si and SiC under SiO₂, HSE06 was 0.58 eV off on average (28% of the gap). That failed our check, as it did no better between like cases than predicting no change. On Si its +1/0 levels were on average 0.31 eV too low (28%), and its 0/−1 levels 0.13 eV too high (12%). On SiC those of a C adatom over a second-layer C, which may not be the measured centre, were 2.01 eV too high (62%). Against 46 measured levels of main-group defects in bulk crystals, placed in the middle of such stacks' channels, HSE06 gave a value for 43, and was 0.13 eV off on average (7% of the gap). That missed our marks, but beat predicting no change between like cases. Against 24 measured levels of transition metals placed likewise, HSE06 was 0.18 eV off on average (13% of the gap). That passed our check. Against 9 measured levels in insulators, which are less surely assigned, HSE06 gave a value for 7, and was 0.54 eV off on average (8% of the insulator's calculated gap), mostly too low. That missed our marks, but beat predicting no change between like cases. Against 36 measured valence offsets at insulators, HSE06 was 0.73 eV off on average (36% of their size), mostly too low. That missed our marks, but beat predicting no change between like cases. HSE06's isotropic hyperfine couplings were a median of 22% from 9 measured ones. That missed our marks, but beat predicting no change between like cases. A 4×4 k-mesh moved r²SCAN's formation energies of seven defects by up to 0.03 eV (about 1%) in a stack on Si that is 12 Å wide, and a Si vacancy's by 0.18 eV (about 5%) in one of 11 Å. The search for forms had one round unless the method says two, and it can miss a lower one, above all in a glass. After one round, a harder search put some charge over 0.1 eV lower in r²SCAN in 18 of 70 random defects, by 0.55 eV on average (19% of those formation energies) and up to 1.3. After two, a third round did so in 8 of 50 others, by 0.47 eV on average (23% of those formation energies) and up to 1.0. A state with fewer than two unpaired electrons had our DFT code's light search for lower electronic states, and its standard one lowered none of 180 such states. In 139 defects, VASP's r²SCAN levels on the same structures differed by 0.02 eV on average (0.8% of the first layer's HSE06 gap). In 73 cases drawn at random, a wider search from another seed found a passivated form over 0.1 eV lower in r²SCAN for 21, by up to 3.44 eV (74% of its binding energy). In 69 cases, VASP's r²SCAN binding energy on the same structures differed by 0.03 eV on average (0.5%).", "notes": ["The stack was built round an H atom at this site, so a larger passivant may have less room than one that was there as the insulator grew.", "In each charge the search preferred forms in which the passivant stays as a cap on that atom. One with other bonds can be lower.", "In HSE06's charge −1 the passivant has left the defect's own atoms, and bonds to Si124.", "In HSE06's charge −2 the passivant has left the defect's own atoms, and bonds to Si124.", "The lone interstitial: In HSE06's charge −1 it brings the new bond Si136–F209.", "Where a charge has rebonded, that goes into its binding and reaction energies too.", "At a level outside the gap of Si₀.₇₅Ge₀.₂₅, one of the two charges would in time give its carrier to those bands. It stays at the defect here, since this thin cell's gap is wider or its own atoms hold it.", "Bare: In HSE06 charge 0 has a partly filled orbital.", "Bare: The defect may have further levels in its own layer's wider gap, since a charge whose orbital lies in the bands of Si₀.₇₅Ge₀.₂₅ can't be kept on it here.", "With the passivant: In HSE06's charge −1 and −2 every held start rebonded, so that the defect left the site at which it was made, or spread into the glass. A level to a charge that stayed includes that rearrangement, which needn't be undone when the carrier returns.", "With the passivant: The defect may have further levels in its own layer's wider gap, since a charge whose orbital lies in the bands of Si₀.₇₅Ge₀.₂₅ can't be kept on it here.", "Bare: In a separate study, in a cell of twice the area, charge 0 didn't stay at the defect or gave no result, so it may be bound only by the small cell."], "conventions": "Edges, levels and orbitals count from each functional's own valence edge of Si₀.₇₅Ge₀.₂₅, where that layer comes nearest to the bare defect, though a lone interstitial inside that layer counts from the edge at its own place. A built-in field makes that edge vary with depth, which moves any energy that changes the charge. A binding energy is what it takes to remove the passivant, and a reaction energy is negative where passivation gives energy off. An energy at an edge or at mid-gap has the Fermi level there in Si₀.₇₅Ge₀.₂₅, and each defect in its lowest held charge. Atoms keep their numbers in the clean stack, added ones follow those, and z runs across the layers. Each near atom is at its periodic image nearest the defect, so a bond may cross the cell's edge. An IAO charge is an atom's charge in our DFT code's intrinsic atomic orbitals.", "band_edges_eV": {"HSE06": {"Si₀.₇₅Ge₀.₂₅": {"valence": 0.0, "conduction": 0.91}, "amorphous SiO₂": {"valence": -4.06, "conduction": 3.41}}, "HISS": {"Si₀.₇₅Ge₀.₂₅": {"valence": 0.0, "conduction": 1.17}, "amorphous SiO₂": {"valence": -4.58, "conduction": 3.96}}, "TASK": {"Si₀.₇₅Ge₀.₂₅": {"valence": 0.0, "conduction": 0.84}, "amorphous SiO₂": {"valence": -3.86, "conduction": 4.63}}, "r²SCAN": {"Si₀.₇₅Ge₀.₂₅": {"valence": 0.0, "conduction": 0.57}, "amorphous SiO₂": {"valence": -3.45, "conduction": 2.91}}, "G₀W₀ from HSE06, in the bulk crystal, on HSE06's scale, with no like correction to the defect's levels": {"known_error": "G₀W₀'s edges aren't shown to be better than the hybrids'. It has no vertex terms or vibrations, its gap of Si is 1.41 eV, or 26% over the 1.12 measured at room temperature, and a start from r²SCAN made seven crystals' gaps 6 to 15% narrower.", "Si₀.₇₅Ge₀.₂₅": {"valence": -0.55, "conduction": 0.63}}}, "binding_energy_eV": {"against a free F atom": {"with both in charge 0": {"HSE06": 1.95}, "with both in charge −1": {"HSE06": 2.34, "HISS": 2.36, "r²SCAN": 2.61}, "at the valence edge": {"HSE06": 2.34, "HISS": 2.36, "r²SCAN": 2.61}, "at mid-gap": {"HSE06": 2.34, "HISS": 2.36, "r²SCAN": 2.61}, "at the conduction edge": {"HSE06": 2.34, "HISS": 2.36, "r²SCAN": 2.61}}, "against interstitial F, as found at one place 5.3 Å into the amorphous SiO₂": {"at the valence edge, where HSE06 gives that the charge −1": {"HSE06": -0.38, "r²SCAN": -0.64}, "at mid-gap, where HSE06 gives that the charge −1": {"HSE06": -0.84, "r²SCAN": -0.92}, "at the conduction edge, where HSE06 gives that the charge −1": {"HSE06": -1.3, "r²SCAN": -1.21}}}, "reaction_energy_at_mid-gap_eV": {"exchanging atoms with F₂ molecules": {"HSE06": -1.57, "HISS": -1.71, "r²SCAN": -1.76}, "from HF, giving off 1/2 H₂": {"HSE06": 1.34, "HISS": 1.33, "r²SCAN": 1.06}}, "effect on the gap of Si₀.₇₅Ge₀.₂₅": {"bare, it has the charge −1 across the gap, as a fixed charge or an ionised acceptor; with the passivant, it has the charge −1 across the gap, as a fixed charge or an ionised acceptor": ["HSE06", "HISS", "TASK", "r²SCAN"]}, "lowest_held_charges_as_the_Fermi_level_rises_through_that_gap": {"bare": {"HSE06": ["−1"], "HISS": ["−1"], "TASK": ["−1"], "r²SCAN": ["−1"]}, "passivated": {"HSE06": ["−1"], "HISS": ["−1"], "r²SCAN": ["−1"]}}, "charge_transition_levels_eV": {"bare": {"0/−1": {"HSE06": -0.41}}, "passivated": {"0/−1": {"HSE06": -0.81, "HISS": -0.73, "TASK": -1.52, "r²SCAN": -1.26}}}, "agreement_of_the_functionals": {"spread_of_the_binding_energy_at_mid-gap": "0.27 eV, or 12% of HSE06's binding energy", "all_give_the_reaction_with_the_elements_one_sign": true}, "bare_at_mid-gap_in_HSE06": [{"charge": "−1", "net_spin_moment_mu_B": 0, "atoms": [{"atom": "O114", "bonds_angstrom": {"Si124": 1.532}, "iao_charge": -1.06, "iao_charge_in_the_clean_stack": -0.86}], "largest_move_of_a_host_atom_angstrom": {"within 5 Å": 0.26, "beyond": 0.18}, "localised_orbitals": [{"eV": -1.96, "spin": "both", "filling": 1.0, "share_on_the_near_atoms": 0.74, "largest_shares": {"O114": 0.54}}, {"eV": -0.4, "spin": "both", "filling": 1.0, "share_on_the_near_atoms": 0.99, "largest_shares": {"O114": 0.84}}, {"eV": -0.38, "spin": "both", "filling": 1.0, "share_on_the_near_atoms": 0.99, "largest_shares": {"O114": 0.83}}], "included_correction_for_periodic_images_eV": 0.17}], "passivated_in_HSE06": [{"charge": "0", "net_spin_moment_mu_B": 0, "atoms": [{"atom": "F209", "bonds_angstrom": {"O114": 1.419}, "iao_charge": -0.14}, {"atom": "O114", "bonds_angstrom": {"F209": 1.419, "Si124": 1.677}, "bond_angles_degrees": [104.3], "iao_charge": -0.38, "iao_charge_in_the_clean_stack": -0.86}], "new_bonds_angstrom": {"O114–F209": 1.42}, "largest_move_of_a_host_atom_angstrom": {"within 5 Å": 0.17, "beyond": 0.06}, "included_correction_for_periodic_images_eV": 0.0}, {"charge": "−1", "net_spin_moment_mu_B": 1, "atoms": [{"atom": "F209", "bonds_angstrom": {"Si124": 1.671}, "iao_charge": -0.6}, {"atom": "O114", "bonds_angstrom": {"Si124": 1.665}, "iao_charge": -0.57, "iao_charge_in_the_clean_stack": -0.86}], "new_bonds_angstrom": {"Si124–F209": 1.67}, "largest_move_of_a_host_atom_angstrom": {"within 5 Å": 1.02, "beyond": 0.07}, "hirshfeld_spins": {"O114": 0.82}, "hyperfine_couplings_MHz": [{"atom": "O114", "isotope": "O-17", "isotropic": -42.4, "principal_values": [-314.0, 92.0, 94.9]}, {"atom": "F209", "isotope": "F-19", "isotropic": 80.1, "principal_values": [0.7, 2.4, 237.2]}, {"atom": "O166", "isotope": "O-17", "isotropic": -21.6, "principal_values": [-64.0, -0.6, -0.2]}, {"atom": "Si124", "isotope": "Si-29", "isotropic": 45.1, "principal_values": [43.0, 45.9, 46.4]}], "localised_orbitals": [{"eV": -3.23, "spin": "up", "filling": 1.0, "share_on_the_near_atoms": 0.4, "largest_shares": {"F209": 0.13, "O114": 0.12, "O177": 0.04, "O166": 0.03}}, {"eV": -2.52, "spin": "up", "filling": 1.0, "share_on_the_near_atoms": 0.87, "largest_shares": {"O114": 0.62, "O166": 0.1}}, {"eV": -2.46, "spin": "down", "filling": 1.0, "share_on_the_near_atoms": 0.91, "largest_shares": {"O166": 0.42, "O114": 0.25, "F209": 0.09}}, {"eV": -1.95, "spin": "down", "filling": 1.0, "share_on_the_near_atoms": 0.98, "largest_shares": {"O114": 0.77}}], "included_correction_for_periodic_images_eV": 0.16, "near_atoms_angstrom": {"F209": [0.34, -0.57, -0.58], "O114": [-0.61, 1.43, 0.03], "Si124": [0.1, -1.37], "O177": [-0.97, 0.32, -2.5], "O157": [1.65, 0.81, -2.04], "O162": [-0.81, 0.42, 2.98], "O166": [-0.01, 2.61, -1.8], "O148": [1.22, 2.05, 2.25], "O168": [1.92, 2.99, -0.07], "Si138": [-1.6, -1.03, -3.04], "Si127": [3.05, 0.1, -1.9], "O192": [-0.96, -2.43, -2.52], "Si142": [0.45, 1.31, 3.42], "O158": [3.68, 0.23, -0.4], "Si126": [0.71, 3.7], "H113": [1.24, -2.55, 2.7], "Si119": [2.35, 2.87], "O145": [-0.84, -4.02, -0.44], "O147": [-0.23, 4.42, 0.24]}}, {"charge": "−2", "net_spin_moment_mu_B": 0, "atoms": [{"atom": "F209", "bonds_angstrom": {"Si124": 1.691}, "iao_charge": -0.62}, {"atom": "O114", "bonds_angstrom": {"Si124": 1.643, "Si126": 1.748}, "bond_angles_degrees": [94.2], "iao_charge": -0.98, "iao_charge_in_the_clean_stack": -0.86}], "new_bonds_angstrom": {"O114–Si126": 1.75}, "largest_move_of_a_host_atom_angstrom": {"within 5 Å": 1.44, "beyond": 0.18}, "localised_orbitals": [{"eV": -1.02, "spin": "both", "filling": 1.0, "share_on_the_near_atoms": 0.94, "largest_shares": {"O166": 0.31, "O114": 0.22, "O168": 0.13, "O157": 0.12}}, {"eV": -0.39, "spin": "both", "filling": 1.0, "share_on_the_near_atoms": 0.97, "largest_shares": {"O114": 0.46, "O166": 0.37}}, {"eV": 0.39, "spin": "both", "filling": 1.0, "share_on_the_near_atoms": 0.99, "largest_shares": {"O114": 0.46, "O166": 0.45}}], "included_correction_for_periodic_images_eV": 0.61}], "higher_forms_with_the_passivant": {"charge −1": {"HSE06": [{"eV_higher": 0.1, "net_spin_moment_mu_B": 1, "new_bonds_angstrom": {"O114–Si126": 1.88, "Si124–F209": 1.63}}], "r²SCAN": [{"eV_higher": 0.09, "net_spin_moment_mu_B": 1, "new_bonds_angstrom": {"O114–Si126": 1.9, "Si124–F209": 1.64}}]}}, "run_times": ["r²SCAN relaxation in our DFT code, 21 runs (207 to 209 atoms): 37 to 258 s each on 16 vCPUs (AMD EPYC, Intel Xeon).", "search of the defect's forms with the learned potential PET-MAD, 5 runs (207 to 209 atoms): 107 to 485 s each on 16 vCPUs (AMD EPYC, Intel Xeon).", "r²SCAN single point with a search for lower states in our DFT code, 3 runs (207 to 209 atoms): 97 to 149 s each on 16 vCPUs (AMD EPYC).", "r²SCAN rough single points on the proposed forms in our DFT code, 7 runs (207 to 209 atoms): 61 to 121 s each on 16 vCPUs (AMD EPYC, AMD EPYC 9755).", "HSE06 relaxation in our DFT code, 2 runs (207 to 208 atoms): 203 to 221 s each on 16 vCPUs (AMD EPYC).", "HSE06 single point with a search for lower states in our DFT code, 4 runs (208 atoms): 34 to 41 s each on one H100.", "HSE06 relaxation in our DFT code, 4 runs (207 to 209 atoms): 14 to 96 s each on one H200.", "HSE06 single point with a search for lower states in our DFT code, 3 runs (207 to 209 atoms): 32 to 77 s each on one H200.", "HISS single point with a search for lower states in our DFT code, 3 runs (207 to 208 atoms): 58 to 237 s each on one H200.", "TASK single point with a search for lower states in our DFT code, 3 runs (207 to 208 atoms): 85 to 156 s each on 16 vCPUs (AMD EPYC).", "r²SCAN relaxation in our DFT code, 6 runs (208 atoms): 11 to 22 s each on one H100.", "relaxations with a learned potential, and not DFT, 8 runs (208 to 209 atoms): 4 to 14 s each on one shared H100.", "r²SCAN single point with a search for lower states in our DFT code, 3 runs (208 atoms): 16 to 17 s each on one H100.", "HSE06 relaxation in our DFT code, 4 runs (208 atoms): 19 to 47 s each on one H100.", "HISS single point with a search for lower states in our DFT code, 3 runs (208 atoms): 44 to 69 s each on one H100.", "TASK single point with a search for lower states in our DFT code, 3 runs (208 atoms): 11 to 14 s each on one H100."]}